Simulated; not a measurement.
{"material": "amorphous SiO₂/largely crystalline HfO₂ with an oxide layer of 50% Rb and 50% Sr, at 10.9×10¹⁴ cations/cm²", "family": "thinner and thicker dipole layers between amorphous silica and largely crystalline hafnia", "design": {"dopant": "Rb", "codopant": "Sr", "share": 50, "cations": 12}, "added_cations_1e14_per_cm2": {"Rb": 5.44, "Sr": 5.44}, "method": "Learned potentials made this structure. NEP89 quenched the two films, and PET-MAD relaxed them, and then, with every mass set to 25 u, melted the middle of the stack at 5000 K, held it at 3200 K for 4.5 ps, cooled it to 1400 K in 9 ps and then to 100 K, and relaxed it. r²SCAN at 500 eV (PAW, Γ point, dipole correction) then relaxed it for up to 12 steps, towards 0.12 eV/Å. Atoms tagged 0 stayed where the potentials put them, and those tagged 2 moved as one body. The undoped stacks' and crystalline oxides' values were calculated beforehand in the DFT code, with the same PAW files. A threshold shift is the vacuum step of a blank, which is the same stack with a layer of HfO₂, less this stack's. The blank's layer has as many cations as this one. What HSE06 adds to the blank is taken from a blank with eight. No cell was tested for whether bonds still join the silica to the hafnia.", "check_against_measurements": "At this dose the method failed its check. With La, Al and Y, mean shifts from the blank were 0.37 V off, where predicting no shift gives 0.29, though the three came out in the measured order. From the stack with no layer, which wasn't the check's zero, they were 0.20 V off. The measured values were interpolated or scaled from other doses, and the other elements and quantities are unchecked at this one. No measured shift was compared for Rb. Measured with Sr alone, in other stacks: the most negative of five caps of unknown dose (Kirsch et al., Applied Physics Letters, 2008), whose shifts were 0.25 to 0.6 V in size (Sivasubramani et al., VLSI Symposium 2007).", "limits": "There is no silicon channel, gate metal or fixed charge, and the layer was put at the interface by hand. The potentials have no explicit long-range electrostatics. PET-MAD's energies favour large dipoles more than r²SCAN's do, so it probably exaggerates differences between layers. The slab's free faces can set its gap. The melt's height is fixed by an assumed volume for each oxide, which the added thickness mostly repeats.", "note": "This is one small glass. Its step scatters from glass to glass by 0.6 to 1.2 V, depending on the layer, so only the mean of many is a prediction. A state's shares are as the DFT code divides it among the atoms, and another division would give other shares.", "zero_of_the_shifts": "The blank only adds HfO₂ to HfO₂, which should shift nothing, yet its vacuum step lies 0.41 ± 0.05 V from that of the stack with no layer, for an unknown cause. So the zero of these shifts is unsure by about that much, and those from the blank were mostly more negative than the measured ones.", "threshold_shift_of_all_cells_V": {"mean": -2.36, "standard_error": 0.113, "cells": 120, "mean_from_the_stack_with_no_layer": -1.944}, "r2SCAN": {"vacuum_step_hafnia_less_silica_eV": 0.262, "slab_gap_eV": 2.734, "highest_filled_state_shares": {"Si": 0.0, "O": 0.9, "Hf": 0.0, "Sr": 0.07, "Rb": 0.03}, "lowest_empty_state_shares": {"Si": 0.04, "O": 0.45, "Hf": 0.03, "Sr": 0.23, "Rb": 0.25}, "threshold_shift_V": -0.967, "largest_force_left_eV_per_angstrom": 0.195, "dopants": {"Rb": {"effective_coordination_number": 5.55, "oxygen_bond_angstrom": 2.914, "share_of_its_oxygens_on_Si": 0.92, "share_of_its_oxygens_on_Hf": 0.04}, "Sr": {"effective_coordination_number": 4.95, "oxygen_bond_angstrom": 2.518, "share_of_its_oxygens_on_Si": 0.3, "share_of_its_oxygens_on_Hf": 0.65}}, "Si_O_Si_bridges": 43, "oxygens_on_one_Si": 10, "O_O_bonds": 0}, "structure_from_the_learned_potentials": {"cell_angstrom": [10.5, 10.5, 31.0], "elements": "Si Si O O Si O Si O O O O O Si O O O Si O O O O Si O O Si O O O O O Si O O O O O O Si O O Si O O O Si O O O O O O Si O Si O O O Si O Si Si O Si Si Si Si Si O Si O Si O O O O Hf O Hf O O Hf O O Hf Hf Hf O Hf Hf O Hf O O O O O O O O Hf Hf O O O Hf Hf O Hf O O O O O Hf O O Hf Hf O O O Hf O O O O O Hf O O O Hf Hf O O O O Hf Hf Hf O O O O O O Sr Rb Sr Rb O Sr Rb Rb O O Sr O O Rb O Sr Sr O Rb", "tags": "111011001010100101001111001110011000111011100111001000000111101000000110222122221111121121111222212122212212221121122211112111211122212211212121111111111111111111111", "positions_angstrom": [[0.003, 8.929, 10.661], [9.789, 4.579, 11.662], [9.764, 7.514, 10.144], [8.092, 8.083, 7.939], [0.185, 2.833, 9.305], [6.511, 7.088, 10.374], [3.524, 4.917, 7.964], [3.116, 3.634, 7.02], [1.598, 9.218, 10.084], [4.098, 6.416, 5.473], [3.363, 0.59, 10.939], [0.769, 2.7, 6.043], [0.052, 9.202, 16.993], [2.774, 8.664, 6.442], [2.64, 6.227, 7.605], [7.77, 1.459, 9.776], [5.498, 5.743, 6.105], [0.043, 4.24, 10.193], [1.29, 6.825, 5.517], [4.812, 10.078, 6.036], [3.161, 7.532, 13.499], [4.49, 4.54, 10.811], [0.175, 5.422, 12.641], [5.621, 1.2, 12.306], [6.309, 0.128, 6.231], [5.06, 5.32, 7.611], [5.62, 8.031, 12.595], [4.228, 5.782, 11.797], [3.471, 4.659, 9.548], [6.863, 2.955, 7.674], [2.055, 2.389, 7.0], [5.244, 1.88, 9.605], [5.396, 5.92, 14.109], [10.346, 6.828, 7.858], [1.585, 2.335, 8.558], [8.13, 5.674, 8.952], [0.108, 0.062, 17.933], [8.155, 0.153, 10.651], [4.085, 3.148, 11.537], [6.619, 6.899, 6.049], [10.069, 1.664, 12.073], [0.026, 1.739, 10.484], [4.315, 8.692, 10.436], [3.594, 10.123, 8.472], [2.75, 7.057, 6.212], [8.27, 5.272, 11.482], [6.056, 4.509, 10.367], [6.909, 9.609, 10.861], [6.418, 1.572, 5.471], [9.166, 7.465, 5.617], [8.719, 0.685, 12.096], [3.431, 10.082, 6.865], [10.021, 4.987, 6.106], [7.791, 7.989, 6.331], [2.642, 0.963, 6.501], [6.151, 4.342, 5.497], [6.517, 0.387, 7.816], [4.533, 6.82, 13.132], [0.095, 8.831, 12.225], [3.151, 9.787, 9.982], [4.665, 1.615, 11.138], [9.66, 3.036, 8.027], [7.218, 5.634, 10.289], [9.029, 7.041, 8.778], [10.364, 6.546, 6.247], [6.956, 3.012, 6.041], [6.589, 1.735, 8.701], [8.534, 3.008, 5.644], [9.867, 3.431, 6.452], [9.4, 3.142, 12.356], [5.819, 8.411, 11.029], [7.341, 9.453, 5.778], [5.964, 7.403, 25.522], [8.357, 9.152, 23.515], [3.157, 0.402, 25.47], [5.499, 3.888, 20.109], [5.635, 2.153, 23.711], [9.774, 0.399, 24.0], [5.964, 0.403, 25.523], [3.107, 9.154, 23.513], [0.24, 7.415, 20.072], [4.234, 0.403, 21.889], [1.715, 3.915, 21.729], [2.817, 2.157, 21.389], [0.24, 3.928, 20.348], [7.108, 9.152, 25.1], [5.422, 7.523, 18.044], [8.106, 2.132, 21.369], [4.522, 7.403, 23.996], [5.436, 3.848, 18.097], [2.822, 9.151, 21.377], [1.704, 7.372, 21.548], [6.736, 5.66, 19.758], [5.635, 5.652, 23.71], [3.106, 2.154, 23.513], [0.715, 0.4, 25.526], [3.106, 5.656, 23.514], [1.716, 0.436, 21.455], [8.405, 3.904, 25.474], [8.067, 5.684, 21.372], [1.86, 5.65, 25.101], [5.964, 3.904, 25.524], [0.385, 9.151, 23.713], [9.397, 5.564, 19.78], [7.109, 5.652, 25.101], [1.86, 2.15, 25.1], [9.399, 2.367, 19.776], [7.109, 2.152, 25.101], [0.714, 3.901, 25.529], [3.155, 3.903, 25.469], [9.514, 7.344, 21.808], [4.225, 7.41, 21.814], [8.356, 2.154, 23.516], [5.481, 7.419, 20.024], [1.469, 9.108, 19.804], [3.156, 7.403, 25.472], [9.772, 7.4, 24.001], [4.523, 3.904, 23.996], [4.156, 9.226, 19.868], [9.498, 3.916, 21.91], [6.945, 0.409, 21.743], [2.856, 5.67, 21.41], [0.384, 5.651, 23.714], [1.426, 2.331, 19.719], [7.017, 3.896, 21.548], [0.158, 7.778, 17.956], [0.384, 2.151, 23.716], [5.511, 0.405, 20.309], [4.243, 3.9, 21.838], [9.413, 9.089, 19.913], [0.716, 7.4, 25.525], [1.861, 9.149, 25.1], [9.772, 3.9, 24.002], [1.441, 5.549, 19.738], [8.405, 7.403, 25.475], [8.406, 0.401, 25.473], [6.98, 7.419, 21.545], [8.079, 9.164, 21.396], [4.524, 0.404, 23.998], [0.244, 0.374, 19.928], [5.635, 9.154, 23.71], [9.504, 0.456, 21.721], [8.356, 5.655, 23.516], [6.7, 2.055, 19.822], [4.162, 2.11, 19.898], [2.941, 5.694, 16.737], [5.364, 5.701, 16.503], [8.335, 6.953, 13.884], [7.933, 3.871, 18.023], [7.107, 10.211, 14.119], [9.17, 9.019, 16.153], [8.043, 7.574, 17.801], [6.759, 3.521, 13.332], [0.829, 6.392, 15.29], [7.867, 5.581, 16.507], [6.691, 9.251, 19.827], [2.938, 3.94, 18.168], [9.433, 9.938, 9.957], [4.141, 5.626, 19.868], [1.831, 6.519, 10.765], [0.719, 1.294, 13.078], [1.733, 9.606, 13.711], [2.886, 7.9, 17.747], [1.4, 9.117, 16.06], [2.177, 3.66, 13.514]]}, "structure_after_r2SCAN": {"cell_angstrom": [10.5, 10.5, 31.0], "elements": "Si Si O O Si O Si O O O O O Si O O O Si O O O O Si O O Si O O O O O Si O O O O O O Si O O Si O O O Si O O O O O O Si O Si O O O Si O Si Si O Si Si Si Si Si O Si O Si O O O O Hf O Hf O O Hf O O Hf Hf Hf O Hf Hf O Hf O O O O O O O O Hf Hf O O O Hf Hf O Hf O O O O O Hf O O Hf Hf O O O Hf O O O O O Hf O O O Hf Hf O O O O Hf Hf Hf O O O O O O Sr Rb Sr Rb O Sr Rb Rb O O Sr O O Rb O Sr Sr O Rb", "tags": "111011001010100101001111001110011000111011100111001000000111101000000110222122221111121121111222212122212212221121122211112111211122212211212121111111111111111111111", "positions_angstrom": [[0.028, 8.979, 10.558], [9.757, 4.534, 11.651], [9.758, 7.54, 10.133], [8.092, 8.083, 7.939], [0.184, 2.809, 9.318], [6.533, 7.079, 10.363], [3.524, 4.917, 7.964], [3.116, 3.634, 7.02], [1.614, 9.203, 9.991], [4.098, 6.416, 5.473], [3.35, 0.594, 10.916], [0.769, 2.7, 6.043], [-0.557, 8.422, 16.706], [2.774, 8.664, 6.442], [2.64, 6.227, 7.605], [7.769, 1.468, 9.776], [5.498, 5.743, 6.105], [0.02, 4.215, 10.193], [1.29, 6.825, 5.517], [4.812, 10.078, 6.036], [3.131, 7.612, 13.362], [4.473, 4.534, 10.793], [0.094, 5.438, 12.616], [5.604, 1.174, 12.287], [6.309, 0.128, 6.231], [5.06, 5.32, 7.611], [5.634, 7.991, 12.575], [4.234, 5.8, 11.746], [3.44, 4.658, 9.539], [6.863, 2.955, 7.674], [2.055, 2.389, 7.0], [5.236, 1.87, 9.589], [5.196, 5.898, 14.143], [10.346, 6.828, 7.858], [1.585, 2.335, 8.558], [8.13, 5.674, 8.952], [-0.544, -0.723, 17.631], [8.165, 0.149, 10.634], [4.083, 3.146, 11.52], [6.619, 6.899, 6.049], [10.086, 1.623, 12.104], [0.059, 1.72, 10.511], [4.336, 8.691, 10.413], [3.594, 10.123, 8.472], [2.75, 7.057, 6.212], [8.23, 5.2, 11.456], [6.022, 4.502, 10.294], [6.936, 9.583, 10.841], [6.418, 1.572, 5.471], [9.166, 7.465, 5.617], [8.732, 0.642, 12.083], [3.431, 10.082, 6.865], [10.021, 4.987, 6.106], [7.791, 7.989, 6.331], [2.642, 0.963, 6.501], [6.151, 4.342, 5.497], [6.517, 0.387, 7.816], [4.487, 6.837, 13.095], [0.121, 8.908, 12.117], [3.166, 9.784, 9.977], [4.649, 1.617, 11.13], [9.66, 3.036, 8.027], [7.198, 5.606, 10.267], [9.029, 7.041, 8.778], [10.364, 6.546, 6.247], [6.956, 3.012, 6.041], [6.589, 1.735, 8.701], [8.534, 3.008, 5.644], [9.867, 3.431, 6.452], [9.41, 3.106, 12.372], [5.829, 8.398, 11.018], [7.341, 9.453, 5.778], [5.269, 6.557, 25.181], [7.661, 8.306, 23.174], [2.461, -0.444, 25.129], [4.819, 3.028, 19.792], [4.94, 1.307, 23.37], [9.078, -0.447, 23.659], [5.268, -0.443, 25.182], [2.412, 8.308, 23.172], [-0.432, 6.578, 19.74], [3.544, -0.442, 21.538], [1.038, 3.074, 21.403], [2.148, 1.306, 21.053], [-0.412, 3.084, 20.031], [6.413, 8.306, 24.759], [4.76, 6.701, 17.706], [7.431, 1.272, 21.042], [3.827, 6.557, 23.655], [4.789, 2.953, 17.758], [2.143, 8.306, 21.032], [1.016, 6.517, 21.205], [6.064, 4.808, 19.426], [4.94, 4.806, 23.369], [2.411, 1.308, 23.172], [0.019, -0.447, 25.185], [2.411, 4.81, 23.172], [1.031, -0.403, 21.132], [7.709, 3.058, 25.133], [7.396, 4.845, 21.039], [1.164, 4.804, 24.76], [5.268, 3.058, 25.183], [-0.311, 8.305, 23.372], [8.735, 4.71, 19.456], [6.414, 4.806, 24.76], [1.164, 1.304, 24.759], [8.752, 1.506, 19.468], [6.413, 1.306, 24.76], [0.019, 3.055, 25.187], [2.46, 3.056, 25.128], [8.824, 6.501, 21.459], [3.538, 6.548, 21.453], [7.661, 1.308, 23.175], [4.807, 6.574, 19.699], [0.792, 8.269, 19.476], [2.461, 6.557, 25.131], [9.077, 6.554, 23.66], [3.828, 3.058, 23.655], [3.491, 8.373, 19.532], [8.815, 3.069, 21.569], [6.256, -0.449, 21.409], [2.18, 4.827, 21.061], [-0.311, 4.804, 23.373], [0.778, 1.493, 19.388], [6.344, 3.042, 21.192], [-0.495, 6.963, 17.6], [-0.312, 1.305, 23.374], [4.843, -0.452, 19.976], [3.56, 3.055, 21.484], [8.732, 8.234, 19.554], [0.021, 6.554, 25.184], [1.166, 8.303, 24.758], [9.077, 3.054, 23.66], [0.78, 4.699, 19.381], [7.71, 6.557, 25.134], [7.71, -0.445, 25.132], [6.289, 6.576, 21.204], [7.406, 8.314, 21.05], [3.828, -0.442, 23.656], [-0.424, -0.449, 19.624], [4.939, 8.307, 23.369], [8.811, -0.405, 21.381], [7.661, 4.809, 23.174], [6.045, 1.192, 19.484], [3.501, 1.26, 19.558], [2.31, 4.758, 16.266], [4.818, 4.88, 16.251], [8.641, 7.368, 13.29], [7.287, 3.036, 17.859], [6.858, 10.166, 14.201], [8.557, 8.303, 15.863], [7.346, 6.852, 17.417], [6.787, 3.606, 13.494], [-0.411, 5.092, 15.479], [7.329, 4.646, 16.25], [6.035, 8.404, 19.467], [2.316, 3.069, 17.821], [9.431, 9.966, 9.866], [3.464, 4.76, 19.5], [1.815, 6.531, 10.862], [0.686, 1.244, 13.161], [1.597, 9.453, 13.83], [2.222, 6.973, 17.312], [0.807, 8.375, 15.806], [2.221, 3.919, 13.568]]}, "run_times": ["melt and quench of 2 cells with the learned potential PET-MAD, 64 runs (165 atoms): 2,137 to 5,387 s each on 4 vCPUs (AMD EPYC, Intel Xeon).", "r²SCAN relaxation, 121 runs (165 atoms): 129 to 1,321 s each on 16 vCPUs (AMD EPYC, Intel Xeon).", "HSE06 single point, 4 runs (165 atoms): 450 to 978 s each on 16 vCPUs (AMD EPYC, Intel Xeon)."]}